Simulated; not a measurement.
{"formula": "Li2NpZr2S6", "space_group": "C2/m", "property": "Mössbauer parameters", "of": {"nucleus": "237Np"}, "method": {"name": "r²SCAN", "program": "dft", "known_error": "In our tests its isomer shifts missed 6 measured ones by 6 mm/s on average, of a range of 92."}, "notes": ["The parameters are for atoms at rest. They are calculated with harder PAW data than usual. Velocities are for the γ ray of 59.54 keV. The coupling is eQVzz, for the ground level's tabulated quadrupole moment Q of +3886 mb (Stone, IAEA, INDC(NDS)-0833, 2021).", "The isomer shift is against NpAl₂, from the density at the nucleus by a straight line that is fitted to the measured shifts of 6 sites. So few sites, of which only one is in a metal, make the known error itself unsure. The one of Np(VI) was missed by 16 mm/s when it was left out of the fit. We haven't compared this nucleus's calculated couplings with measured ones.", "Spin–orbit coupling is left out, which can move the gradients at and beside Np. In our tests it moved some heavy elements' by next to nothing, and Bi's in Bi₂Se₃ by over half.", "The gradients are those of the magnetic state, whose order, uneven filling of the orbitals or slight distortion can give a site a gradient or an asymmetry that the structure's symmetry forbids.", "The remaining notes are on the crystal's structure and ground state.", "A partly filled 5f shell has several states in r²SCAN, and a calculation can end in one that is up to 0.1 eV per atom above the lowest, with another gap and another ranking of the magnetic orders. In our tests, r²SCAN's volumes for metals with moments on uranium, plutonium or americium ran from 6% too small to 15% too large.", "The ground state's moments on neptunium are the spins alone, without the orbital moments that spin–orbit coupling brings. The real moments on neptunium, and their order, may be quite different, and in many such metals they vanish.", "r²SCAN can give a metal moments that are too large, or that the real one lacks, and can choose the wrong order."], "caution": "The crystal's structure or ground state is in some doubt; see the notes after the results.", "structure": {"cell": {"a": 6.507, "b": 11.396, "c": 6.544, "beta": 109.6}, "sites": [["Li", "4g", 0, 0.168, 0], ["Np", "2c", 0, 0, 0.5], ["Zr", "4h", 0, 0.3354, 0.5], ["S", "4i", 0.2675, 0, 0.2526], ["S", "8j", 0.2456, 0.322, 0.2567]], "relaxed_in": "r²SCAN", "starting_structure": "a calculated one from the Alexandria database"}, "values": {"sites": {"Np": {"isomer_shift_mm_per_s": 14, "quadrupole_coupling_mm_per_s": null}}}, "ground_state": {"method": "r²SCAN", "program": "dft", "energy_above_hull_meV_per_atom": 58, "magnetic_order": "antiferromagnetic"}, "notes_on_the_results": {"notes": ["At Np the calculation gives a quadrupole coupling eQVzz of +27.96 mm/s, from Vzz = +14.3 at 71° to its shortest bond (to S) and η = 0.55, with Vzz in 10²¹ V/m².", "No quadrupole coupling is given as a value, since the f shell may be partly filled, and this calculation can't be relied on for which of its orbitals are filled.", "No hyperfine field is given, since at Np it usually comes mostly from the 5f electrons' orbital moment, which needs spin–orbit coupling.", "The remaining notes are on the crystal's structure and ground state.", "The ground state's Fermi level lies about 0.5 eV above a gap of about 0.4 eV, with 2 electrons between them for every 22 atoms. DFT can miss strong correlation in the 5f bands of neptunium, so the real states at the Fermi level may be quite different."]}, "run_times": {"this_property": ["r²SCAN single point with electric field gradients, 2 runs (22 atoms, spin-polarised, 800 eV cutoff): 3.8 min (224 k-points) and 7.4 min (432 k-points) on 16 vCPUs (Intel Xeon)."]}}